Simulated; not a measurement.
{"formula": "MgSn(BO3)2", "space_group": "R-3", "property": "Seebeck coefficient against doping and temperature", "of": {"carriers": "electrons"}, "method": {"name": "Boltzmann equation at a constant relaxation time, on HSE06's bands with spin–orbit coupling, as our own script fitted them to its levels and r²SCAN's", "program": "The DFT code and BoltzTraP2 26.3.1"}, "notes": ["BoltzTraP2 interpolated the bands from 345 k-points that symmetry leaves distinct, and misses further points near the edges by about 1 meV.", "Each mass is that of one parabolic band with as many electrons and the same conductivity or Seebeck coefficient.", "The values without an axis are for grains of all orientations side by side.", "While one sign of carrier conducts, the coefficient depends on how the relaxation time changes with energy, and not on its length. The second set of values has scattering in proportion to the density of states, which in doped crystals missed measurements by more, nearly always falling short, and sometimes had the wrong sign.", "The highest power factor is sought among the dopings of 10¹⁷ to 10²¹ per cm³ that give the coefficient the carriers' own sign, and leave the Fermi level within 0.5 eV of the gap.", "Doping only moves the Fermi level in the static crystal's bands, which is crude at 10²¹ per cm³. Phonon drag and polarons are left out, and whether the crystal can be so doped or so heated isn't calculated.", "The remaining notes are on the crystal's structure and ground state.", "The gap in r²SCAN is typically 20 to 30% too narrow, by our tests."], "caution": "Some of these results are doubtful; see the notes after them.", "structure": {"cell": {"a": 4.715, "c": 14.937}, "sites": [["Mg", "3a", 0, 0, 0], ["Sn", "3b", 0, 0, 0.5], ["B", "6c", 0, 0, 0.248], ["O", "18f", 0.0024, 0.2932, 0.2485]], "relaxed_in": "r²SCAN", "starting_structure": "a calculated one from the Materials Project"}, "values": {"net_doping_per_cm3": [1e+18, 1e+19, 1e+20, 1e+21], "seebeck_coefficient_microvolt_per_K": {"300 K": [-454, -260, -98, -29], "600 K": [-548, -351, -168, -55], "900 K": [-606, -408, -219, -79]}, "seebeck_coefficient_with_scattering_by_density_of_states_microvolt_per_K": {"300 K": [-401, -211, -63, -3], "600 K": [-492, -296, -118, -16], "900 K": [-544, -347, -160, -32]}, "seebeck_coefficient_by_axis_microvolt_per_K": {"a": {"300 K": [-455, -261, -99, -31], "600 K": [-550, -353, -171, -59], "900 K": [-609, -412, -223, -84]}, "c": {"300 K": [-450, -256, -93, -10], "600 K": [-537, -341, -156, -24], "900 K": [-586, -388, -197, -39]}}, "conductivity_over_relaxation_time_1e18_per_ohm_m_s": {"300 K": [0.04, 0.4, 3.8, 29], "600 K": [0.037, 0.37, 3.6, 28], "900 K": [0.035, 0.35, 3.4, 27]}, "conductivity_over_relaxation_time_by_axis_1e18_per_ohm_m_s": {"a": {"300 K": [0.049, 0.49, 4.7, 38], "600 K": [0.047, 0.47, 4.6, 38], "900 K": [0.045, 0.45, 4.3, 37]}, "c": {"300 K": [0.021, 0.2, 1.9, 9.8], "600 K": [0.018, 0.18, 1.7, 9.2], "900 K": [0.016, 0.16, 1.5, 8.5]}}, "fermi_level_above_the_conduction_band_bottom_eV": {"300 K": [-0.07, -0.01, 0.1, 0.4], "600 K": [-0.2, -0.08, 0.07, 0.39], "900 K": [-0.35, -0.17, 0.03, 0.37]}, "conductivity_mass_in_electron_masses": {"300 K": [0.71, 0.71, 0.75, 0.98], "600 K": [0.75, 0.75, 0.78, 1.0], "900 K": [0.8, 0.8, 0.83, 1.0]}, "seebeck_mass_in_electron_masses": {"300 K": [0.74, 0.74, 0.76, 0.95], "600 K": [0.76, 0.76, 0.78, 0.93], "900 K": [0.79, 0.8, 0.81, 0.92]}, "highest_power_factor_over_relaxation_time_1e10_W_per_m_K2_s": {"300 K": 3.8, "600 K": 11, "900 K": 19}, "doping_at_that_power_factor_per_cm3": {"300 K": 6e+19, "600 K": 2e+20, "900 K": 4e+20}, "seebeck_coefficient_at_that_power_factor_microvolt_per_K": {"300 K": -130, "600 K": -131, "900 K": -132}, "gap_of_these_bands_eV": 5.84}, "ground_state": {"method": "r²SCAN", "program": "dft", "energy_above_hull_meV_per_atom": 0, "magnetic_order": "none"}, "notes_on_the_results": {"notes": ["The bands are r²SCAN's, corrected by a fit to HSE06's own levels at 57 k-points. Near the edges the fit misses a point that is left out of it by about 3 meV, on average.", "The bands have a gap of 5.84 eV, against a gap of 4.68 eV in r²SCAN with spin–orbit coupling.", "Within 0.3 eV of their bottom, the conduction bands have minima at Γ (one valley)."], "on_the_method": {"known_error": "In our only tests with gaps over 1 eV in r²SCAN, on three oxides and TiCoSb, whose gaps reach 2.2 eV, it fell short of all 14 measured coefficients, typically by a third."}}, "run_times": {"this_property": ["r²SCAN+SOC single point with band energies, 4 runs (10 atoms, 100 k-points): from 6 s (bands at 14 k-points) to 14 s (bands at 148 k-points) on 16 vCPUs (AMD EPYC), summing to 43 s.", "r²SCAN+SOC single point with band energies, 2 runs (10 atoms, 100 k-points): 10 s (bands at 9 k-points) and 11 s (bands at 8 k-points) on 4 vCPUs (AMD EPYC).", "Gaussian-process model of a hybrid's correction to the bands, 3 runs: 2 to 3 s each on 4 vCPUs (Intel Xeon), summing to 7 s.", "HSE06+SOC single point with band energies, 2 runs (10 atoms, 4×4×4 k-mesh, light settings): 42 s (bands at 19 k-points) and 68 s (bands at 24 k-points) on 16 vCPUs (AMD EPYC).", "BoltzTraP2, band interpolation and Boltzmann transport (10 atoms, 6 bands, 345 irreducible k-points): 8 s on 4 vCPUs (Intel Xeon).", "BoltzTraP2, band interpolation and search for valleys (10 atoms, 6 bands, 345 irreducible k-points): 5 s on 4 vCPUs (Intel Xeon).", "Together these used 44 vCPU-minutes."]}}